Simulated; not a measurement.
{"formula": "LiNi2Sn", "space_group": "Fm-3m", "property": "optical response and colour of a metal", "method": {"name": "r²SCAN", "program": "dft", "known_error": "In our tests on 21 metals, its reflectance near 633 nm missed the measured one by 4 percentage points in the median, but by 19 to 28 in copper, TiN and AuAl₂, and in an earlier test by 38 in VN."}, "notes": ["The spectrum is that of independent particles, without local fields or spin–orbit coupling. The free electrons' damping isn't calculated, but taken as 0.1 eV. The transitions between bands are smeared by 0.1 eV, and their lifetimes, which would smooth peaks and dips, are left out.", "A reflectance is a flat surface's at normal incidence, and the colour is that of its mirror reflection in daylight. They and ε are means over polarisations. The film is free-standing and has that mean ε, and the sunlight is AM1.5G. The sphere is far smaller than the wavelength, and a value for a range is a mean over photon energy. The dip is the lowest clear local minimum from 390 to 750 nm, and its place is only rough.", "The lowest plasmon is taken as the first energy at which ε₁ rises through zero with an ε₂ under 2, or under 5 if that zero is sharp. The strongest peak of energy loss can lie far higher. Over 8 eV ε₁ often grazes zero, so the plasmon can be many eV wide, and another zero could have counted. Its energy hasn't been tested against measurement."], "structure": {"cell": {"a": 5.942}, "sites": [["Li", "4a", 0, 0, 0], ["Ni", "8c", 0.25, 0.25, 0.25], ["Sn", "4b", 0.5, 0.5, 0.5]], "relaxed_in": "r²SCAN", "starting_structure": "a measured one from the Crystallography Open Database"}, "values": {"unscreened_plasma_energy_of_free_electrons_eV": 6.5, "lowest_plasmon_eV": 15.17, "interband_onset_eV": null, "reflectance_percent": {"450 nm": 36, "550 nm": 47, "633 nm": 54, "650 nm": 55}, "permittivity_at_633_nm": {"ε1": -4.6, "ε2": 11}, "dip_in_reflectance": {"wavelength_nm": 450, "reflectance_percent": 36}, "interband_ε2": {"0.5 eV": 11, "0.75 eV": 7.0, "1 eV": 9.3, "1.25 eV": 11, "1.5 eV": 12, "2 eV": 10, "3 eV": 9.2, "5 eV": 5.4}, "plasmonic_quality_−ε1/ε2_at_633_nm": 0.41, "colour_CIELAB": {"L*": 75, "a*": 4, "b*": 11, "C*": 12}, "sunlight_absorbed_by_an_opaque_piece_percent": 39, "daylight_through_a_10_nm_film_percent": 42, "absorption_of_a_small_sphere_in_water_um2_per_um3": {"400 to 700 nm": 25, "700 to 1350 nm": 7.8}, "mean_interband_ε2_from_800_to_2500_nm": 9.5}, "ground_state": {"method": "r²SCAN", "program": "dft", "energy_above_hull_meV_per_atom": 20, "magnetic_order": "none"}, "notes_on_the_results": {"notes": ["The mean ε₁ first rises through zero at 2.62 eV, but with an ε₂ of 8.3 that is too damped to count as a plasmon. The lowest zero that is sharp, or has little loss, is the plasmon at 15.17 eV.", "Up to 8 eV, the mean ε₂ of the transitions between bands has local peaks of 12 at 1.5 eV, 11 at 4.2 eV and 7.9 at 7.0 eV. It is already over 1 at 0.3 eV, the lowest energy that is looked at, so no onset is given. A clear window, in which it stays under 1 just above the plasmon, is looked for only where the plasmon lies under 5 eV.", "Between 0.5 and 5 eV, a small sphere of it in water absorbs with its most prominent peak at 4.76 eV, where its cross-section for each volume is 75 μm² per μm³ and ε is −1.1 + 5.7i. The sphere's plasmon needs ε₁ near −3.5 and a small ε₂."]}, "run_times": {"this_property": ["r²SCAN single point with independent-particle optics (4 atoms, 10×10×10 k-mesh, 28 empty bands): 82 s on 4 vCPUs (AMD EPYC)."]}}